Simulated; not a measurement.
{"formula": "PdS6Br2", "space_group": "P-1", "property": "relaxed structure and formation energy", "method": {"name": "r²SCAN+rVV10", "program": "dft", "known_error": "On crystals of molecules or chains in our tests, it missed measured formation enthalpies by 0.07 eV per atom and volumes by 3% on average. Its competing phases and elements may have used any of our builds. Put on one zero, their energies agreed within 0.13 meV per atom in nine of ten, but about one magnetic run in fifty ended in another state."}, "notes": ["The hull is built from a list of measured and predicted phases of these elements, in the same method. Most of those were relaxed by a learned potential and then loosely by DFT, which in a few left the potential's cell as it was.", "In our tests the cohesive energies of 22 transition metals missed by 0.4 eV per atom on average, and a compound carries its elements' errors in proportion.", "A label such as S1 counts that element's sites, in the structure's order.", "Our list of phases has no other structure of this formula, so none was compared.", "In our tests on compounds of Rh, Ir, Pd, Pt or Au with oxygen or a halogen, the gap in r²SCAN+rVV10 was typically 30 to 50% narrower than HSE06's, which may itself be too wide."], "values": {"formation_energy_eV_per_atom": -0.137, "energy_above_hull_meV_per_atom": 10, "cohesive_energy_eV_per_atom": 3.01, "band_gap_eV": 1.19, "gap_is_direct": true, "least_direct_gap_eV": 1.19, "density_g_per_cm3": 3.58, "volume_Å3_per_atom": 23.63, "magnetic_order": "none", "dimensions_of_bonding": 1, "is_polar": false, "nearest_neighbours_Å": {"S–S": 2.05, "Pd–S": 2.3, "Pd–Br": 2.46}, "neighbours": {"Pd": "2 S at 2.30 Å and 4 Br (2 at 2.46 and 2 at 3.38 Å) [PdS₂Br₂ square, angles 84 to 96°; 2 more S at 3.41 Å]", "S1": "2 S at 2.05 and 2.12 Å (100° apart)", "S2": "2 S at 2.05 and 2.11 Å (99° apart)", "S3": "2 S at 2.11 and 2.12 Å and 1 Pd at 2.30 Å", "Br": "2 Pd at 2.46 and 3.38 Å (92° apart)"}, "lowest_mixture_of_other_formulas": [{"formula": "PdS2Br", "space_group": "P2/m", "share_of_atoms": 0.444, "formation_energy_eV_per_atom": -0.304, "structure_is_by_analogy": true}, {"formula": "S", "share_of_atoms": 0.333}, {"formula": "S2Br2", "space_group": "Aea2", "share_of_atoms": 0.222, "formation_energy_eV_per_atom": -0.05, "structure_is_from": "the Materials Project"}], "energy_above_that_mixture_meV_per_atom": 10}, "structure": {"cell": {"a": 4.262, "b": 7.251, "c": 7.703, "alpha": 64.25, "beta": 85.54, "gamma": 82.88}, "sites": [["Pd", "1a", 0, 0, 0], ["S", "2i", 0.0601, 0.513, 0.7399], ["S", "2i", 0.1373, 0.2373, 0.4902], ["S", "2i", 0.1429, 0.7264, 0.2859], ["Br", "2i", 0.4073, 0.832, 0.8572]], "relaxed_in": "r²SCAN+rVV10", "before_relaxation": {"source": "a calculated one, made by putting other elements into a structure from the Materials Project or the Crystallography Open Database and relaxing it with the learned potential PET-OMat", "space_group": "P-1", "cell": {"a": 4.82, "b": 7.623, "c": 8.035, "alpha": 61.75, "beta": 85.49, "gamma": 81.78}, "sites": [["Pd", "1a", 0, 0, 0], ["S", "2i", 0.0554, 0.5078, 0.7318], ["S", "2i", 0.1118, 0.2442, 0.4998], ["S", "2i", 0.133, 0.7223, 0.2815], ["Br", "2i", 0.3686, 0.8415, 0.8667]]}}, "notes_on_the_results": {"notes": ["DFT reaches this structure both by itself and after a learned potential has taken the relaxation's first steps. No distortion of lower symmetry was looked for, except any that an order of spins or orbitals brings, so the crystal may be unstable against one.", "Through its 2 S and 4 Br, Pd shares edges with 2 Pd.", "The strongest bonds, judged by their lengths, form chains, and the shortest contact between those is S–Br at 3.35 Å.", "The formation energy is relative to fcc Pd (ferromagnetic in r²SCAN+rVV10, unlike the real metal; the moments lower that metal by about 10 meV per Pd atom), orthorhombic S₈ and solid Br₂.", "No moments survive from a start with parallel spins.", "The band gap is direct, at the zone-boundary point k = (0.5, 0.5, 0.5). Here k is in the reciprocal axes of the conventional cell."]}, "run_times": {"relaxation_and_ground_state": ["r²SCAN+rVV10 single point (9 atoms, 48 k-points, spin-polarised): 18 s on 4 vCPUs (Intel Xeon).", "r²SCAN+rVV10 single point (9 atoms, 45 k-points, spin-polarised): 9 s on 16 vCPUs (Intel Xeon).", "r²SCAN+rVV10 relaxation, 4 runs (9 atoms): from 4 s (36 k-points, 6 steps) to 15 s (48 k-points, 10 steps) on 16 vCPUs, summing to 32 s.", "r²SCAN+rVV10 single point with band energies (9 atoms, 48 k-points, bands at 186 k-points): 6 s on 16 vCPUs (Intel Xeon).", "r²SCAN+rVV10 single point with band energies, 3 runs (9 atoms, 48 k-points): from 8 s (bands at 15 k-points) to 12 s (bands at 39 k-points) on 4 vCPUs (Intel Xeon), summing to 30 s.", "Together these used 16 vCPU-minutes."]}}